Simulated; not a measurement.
{"formula": "Li4Sm3TbTe8", "space_group": "R-3m", "property": "relaxed structure and formation energy", "method": {"name": "r²SCAN+rVV10", "program": "our DFT code"}, "notes": ["A learned potential took the relaxation's first steps, and DFT finished it. No distortion of lower symmetry was looked for, except any that an order of spins or orbitals brings, so the crystal may be unstable against one.", "The values with spin–orbit coupling rest on a further run, with no atom moved. All the others leave it out. In our tests on six compounds, our DFT code and VASP differed by 0.01 eV per atom on average in the coupling's effect on the formation energy.", "The hull is built from a list of measured and predicted phases of these elements, in the same method. Most of those were relaxed by a learned potential and then loosely by DFT, which in a few left the potential's cell as it was.", "A label such as Li1 counts that element's sites, in the structure's order.", "The formation energy is relative to bcc Li, rhombohedral Sm, hcp Tb (taken without spin, though weak 5d moments would lower that metal by about 20 meV per atom in r²SCAN with 4f frozen) and trigonal Te.", "Our list of phases has no other structure of this formula, so none was compared.", "Sm and Tb are calculated as trivalent, with their 4f electrons held in the core, so those moments and levels are left out. Their PAW files are pslibrary's, regenerated with an added f projector that was set by agreement with VASP.", "Holding 4f in the core leaves false steps in formation energy from one lanthanide to the next. The energy above the hull mostly cancels these steps. A frozen 4f shell overstates the lanthanides' contraction. In our r²SCAN tests against measured cells, insulators' volumes were typically 2% too large with Pr or Nd and 1 to 2% too small with Dy to Tm, against 0.5% too large with Y, La or Lu. Sm's empty 4f level may really lie below the conduction band, and narrow the gap.", "Without spin–orbit coupling, a narrow gap in r²SCAN+rVV10 of a compound of Sb, Te, Hg or Tl can be too wide as well as too narrow.", "With spin–orbit coupling a gap in r²SCAN+rVV10 is usually too narrow, so it needn't be nearer the real one than the gap without.", "Its values with spin–orbit coupling are our DFT code's without it, plus the changes that VASP finds in r²SCAN, since our DFT code can't add it with our PAW files that hold 4f electrons in the core."], "caution": "Some of these results are doubtful; see the notes after them.", "structure": {"cell": {"a": 8.75, "c": 21.114}, "sites": [["Li", "3a", 0, 0, 0], ["Li", "9e", 0.5, 0, 0], ["Sm", "9d", 0.5, 0, 0.5], ["Tb", "3b", 0, 0, 0.5], ["Te", "6c", 0, 0, 0.2533], ["Te", "18h", 0.165, 0.835, 0.5859]], "relaxed_in": "r²SCAN+rVV10", "before_relaxation": {"source": "a calculated one from the Alexandria database", "space_group": "R-3m", "cell": {"a": 8.804, "c": 21.241}, "sites": [["Li", "3a", 0, 0, 0], ["Li", "9e", 0.5, 0, 0], ["Sm", "9d", 0.5, 0, 0.5], ["Tb", "3b", 0, 0, 0.5], ["Te", "6c", 0, 0, 0.2534], ["Te", "18h", 0.165, 0.835, 0.5861]]}}, "values": {"formation_energy_eV_per_atom": -1.531, "energy_above_hull_meV_per_atom": 0, "band_gap_eV": 1.08, "density_g_per_cm3": 5.9, "volume_Å3_per_atom": 29.17, "magnetic_order_without_4f_moments": "none", "formation_energy_with_spin_orbit_eV_per_atom": -1.517, "band_gap_with_spin_orbit_eV": 0.81, "dimensions_of_bonding": 3, "is_polar": false, "nearest_neighbours_Å": {"Li–Te": 3.04, "Tb–Te": 3.09, "Sm–Te": 3.12}, "neighbours": {"Li1": "6 Te at 3.07 Å [LiTe₆ octahedron]", "Li2": "6 Te at 3.04 Å [LiTe₆ octahedron]", "Sm": "6 Te at 3.12 Å [SmTe₆ octahedron]", "Tb": "6 Te at 3.09 Å [TbTe₆ octahedron]", "Te1": "3 Li at 3.04 Å and 3 Sm at 3.12 Å", "Te2": "3 Li (2 at 3.04 and 1 at 3.07 Å), 1 Tb at 3.09 Å and 2 Sm at 3.12 Å"}, "lowest_mixture_of_other_formulas": [{"formula": "LiSmTe2", "space_group": "R-3m", "share_of_atoms": 0.75, "formation_energy_eV_per_atom": -1.532, "structure_is_by_analogy": true}, {"formula": "LiTbTe2", "space_group": "R-3m", "share_of_atoms": 0.25, "formation_energy_eV_per_atom": -1.53, "structure_is_by_analogy": true}], "energy_above_that_mixture_meV_per_atom": 0}, "notes_on_the_results": {"notes": ["Through its 6 Te, Li1 shares edges with 6 Li and 6 Sm, and corners with 6 Tb. Through its 6 Te, Li2 shares edges with 6 Li, 4 Sm and 2 Tb, and corners with 6 Sm. Through its 6 Te, Sm shares edges with 6 Li, 4 Sm and 2 Tb, and corners with 6 Li. Through its 6 Te, Tb shares edges with 6 Li and 6 Sm, and corners with 6 Li.", "No moments survive from a start with parallel spins.", "Whether the band gap is direct is left open, since the calculated cell is nearly 4 copies of a smaller one, whose bands it folds together.", "In VASP's r²SCAN, the gap with spin–orbit coupling is 0.84 eV, against 1.11 eV without it. Its band edges weren't searched for again with spin–orbit coupling, so its gap with that may be too wide."], "on_the_method": {"known_error": "On compounds with a large volume per atom in our tests, it missed measured formation enthalpies by 0.06 eV per atom and volumes by 1.7% on average. Its competing phases and elements may have used any of our builds. Put on one zero, their energies agreed within 0.13 meV per atom in nine of ten, but about one magnetic run in fifty ended in another state."}}, "run_times": {"relaxation_and_ground_state": ["The learned potential PET-OMat, first guess at the structure, which DFT may not use (16 atoms): 6 s on 4 vCPUs (Intel Xeon).", "Our DFT code, r²SCAN+rVV10 single point (16 atoms, 3×3×3 k-mesh, spin-polarised): 29 s on 4 vCPUs (Intel Xeon).", "Our DFT code, r²SCAN+rVV10 single point (16 atoms, 108 k-points): 13 s on 16 vCPUs (Intel Xeon).", "Our DFT code, r²SCAN+rVV10 relaxation (16 atoms, 3×3×3 k-mesh, 5 steps): 11 s on 16 vCPUs (Intel Xeon).", "Our DFT code, r²SCAN+rVV10 single point with band energies (16 atoms, 3×3×3 k-mesh, bands at 35 k-points): 15 s on 16 vCPUs (Intel Xeon).", "Our DFT code, r²SCAN+rVV10 single point with band energies (16 atoms, 3×3×3 k-mesh, bands at 3 k-points): 28 s on 4 vCPUs (Intel Xeon)."]}}